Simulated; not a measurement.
{"formula": "Fe3Co2Ir3", "space_group": "Pmmm", "property": "magnetic moments under pressure", "method": {"name": "r²SCAN, from cells of slightly less and more volume with the shape and atoms relaxed, at 0 K", "program": "dft", "known_error": "In our tests of r²SCAN on three strongly magnetic metals, the net moment's fall with pressure was within 12% of the measured one in two of them, but three times too small in YFe₂, and in 29 crystals whose d ln m/d ln V was 1 or more, another meta-GGA found no magnetic order in half, and typically differed by a factor of two in the rest."}, "notes": ["The values leave out spin–orbit coupling.", "The remaining notes are on the crystal's structure and ground state.", "r²SCAN puts the magnetic metals Cr, Fe and Co too low in energy beside many of their compounds, so one that has been made can seem unstable, most of all where that element is among its competing phases.", "The magnetic orders were compared without spin–orbit coupling, which is strong on Ir, and can change which is lowest.", "r²SCAN can give a metal moments that are too large, or that the real one lacks, and can choose the wrong order."], "caution": "The crystal's structure or ground state is in some doubt; see the notes after the results.", "values": {"log_moment_slope_with_log_volume": 0.45, "hydrostatic_bulk_modulus_GPa": 235}, "structure": {"cell": {"a": 4.074, "b": 4.148, "c": 6.178}, "sites": [["Fe", "1a", 0, 0, 0], ["Fe", "1c", 0, 0, 0.5], ["Fe", "1f", 0.5, 0.5, 0], ["Co", "2r", 0, 0.5, 0.2361], ["Ir", "1h", 0.5, 0.5, 0.5], ["Ir", "2s", 0.5, 0, 0.2341]], "relaxed_in": "r²SCAN", "starting_structure": "a calculated one from the Alexandria database"}, "ground_state": {"method": "r²SCAN", "program": "dft", "energy_above_hull_meV_per_atom": 120, "magnetic_order": "ferromagnetic"}, "notes_on_the_results": {"notes": ["With 2% less and more volume (steps of 0.02 in ln V), and the shape and atoms relaxed, in the same magnetic order, the pressure changes by +4.91 and −4.48 GPa, which is a bulk modulus of 235 GPa. Each 1% of volume changes a by 0.36%, b by 0.35% and c by 0.28%.", "The integral of the spin density's size, which is 2.15 μB per atom, changes by −0.93% when squeezed and by +0.87% when stretched, so d ln m/d ln V is 0.45. The net moment changes by −0.123 and +0.112 μB per formula unit.", "The remaining notes are on the crystal's structure and ground state.", "The crystal's relaxation moved far from the starting structure."]}, "run_times": {"this_property": ["r²SCAN relaxation in a fixed cell, 8 runs (8 atoms, 840 k-points, spin-polarised): from 18 s (2 steps) to 46 s (4 steps) on 16 vCPUs, summing to 4.3 min."]}}